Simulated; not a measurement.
{"formula": "Ba2InSbO6", "space_group": "Fm-3m", "property": "Seebeck coefficient against doping and temperature", "of": {"carriers": "electrons"}, "method": {"name": "Boltzmann equation at a constant relaxation time, on r²SCAN's bands with spin–orbit coupling", "program": "The DFT code and BoltzTraP2 26.3.1"}, "notes": ["BoltzTraP2 interpolated the bands from 66 k-points that symmetry leaves distinct, and misses further points near the edges by about 1 meV.", "Each mass is that of one parabolic band with as many electrons and the same conductivity or Seebeck coefficient.", "While one sign of carrier conducts, the coefficient depends on how the relaxation time changes with energy, and not on its length. The second set of values has scattering in proportion to the density of states, which in doped crystals missed measurements by more, nearly always falling short, and sometimes had the wrong sign.", "The highest power factor is sought among the dopings of 10¹⁷ to 10²¹ per cm³ that give the coefficient the carriers' own sign, and leave the Fermi level within 0.5 eV of the gap.", "Doping only moves the Fermi level in the static crystal's bands, which is crude at 10²¹ per cm³. Phonon drag and polarons are left out, and whether the crystal can be so doped or so heated isn't calculated.", "The remaining notes are on the crystal's structure and ground state.", "The gap of an oxide of Zn, Cd, In or tetravalent Sn in r²SCAN is often half the real one."], "caution": "Some of these results are doubtful; see the notes after them.", "structure": {"cell": {"a": 8.291}, "sites": [["Ba", "8c", 0.25, 0.25, 0.25], ["In", "4a", 0, 0, 0], ["Sb", "4b", 0.5, 0.5, 0.5], ["O", "24e", 0.26, 0, 0]], "relaxed_in": "r²SCAN", "starting_structure": "a calculated one from the Materials Cloud three-dimensional crystals database, as copied in the data set Massive Atomic Diversity"}, "values": {"net_doping_per_cm3": [1e+18, 1e+19, 1e+20, 1e+21], "seebeck_coefficient_microvolt_per_K": {"300 K": [-296, -122, -32, null], "600 K": [-386, -197, -63, null], "900 K": [-440, -247, -91, null]}, "seebeck_coefficient_with_scattering_by_density_of_states_microvolt_per_K": {"300 K": [-248, -87, -17, null], "600 K": [-335, -152, -35, null], "900 K": [-388, -197, -54, null]}, "conductivity_over_relaxation_time_1e18_per_ohm_m_s": {"300 K": [0.13, 1.3, 11, null], "600 K": [0.12, 1.2, 11, null], "900 K": [0.12, 1.2, 11, null]}, "fermi_level_above_the_conduction_band_bottom_eV": {"300 K": [-0.02, 0.07, 0.34, null], "600 K": [-0.1, 0.04, 0.33, null], "900 K": [-0.2, 0.0, 0.32, null]}, "conductivity_mass_in_electron_masses": {"300 K": [0.22, 0.22, 0.25, null], "600 K": [0.23, 0.23, 0.26, null], "900 K": [0.23, 0.24, 0.26, null]}, "seebeck_mass_in_electron_masses": {"300 K": [0.21, 0.21, 0.23, null], "600 K": [0.22, 0.22, 0.23, null], "900 K": [0.22, 0.22, 0.23, null]}, "highest_power_factor_over_relaxation_time_1e10_W_per_m_K2_s": {"300 K": 1.9, "600 K": 5.3, "900 K": 9.5}, "doping_at_that_power_factor_per_cm3": {"300 K": 9e+18, "600 K": 3e+19, "900 K": 5e+19}, "seebeck_coefficient_at_that_power_factor_microvolt_per_K": {"300 K": -130, "600 K": -132, "900 K": -132}, "gap_of_these_bands_eV": 1.66}, "ground_state": {"method": "r²SCAN", "program": "dft", "energy_above_hull_meV_per_atom": 0, "magnetic_order": "none"}, "notes_on_the_results": {"notes": ["The bands have a gap of 1.66 eV, against a gap of 1.66 eV without spin–orbit coupling.", "Within 0.3 eV of their bottom, the conduction bands have minima at Γ (one valley).", "A null Seebeck coefficient at one doping is where the Fermi level would lie over 0.5 eV beyond the gap, which wasn't calculated."], "on_the_method": {"known_error": "In our only tests with gaps over 1 eV in r²SCAN, on three oxides and TiCoSb, whose gaps reach 2.2 eV, it fell short of all 14 measured coefficients, typically by a third."}}, "run_times": {"this_property": ["r²SCAN+SOC single point with band energies, 2 runs (10 atoms, 4×4×4 k-mesh): 11 s (bands at 10 k-points) and 15 s (bands at 20 k-points) on 4 vCPUs (AMD EPYC).", "r²SCAN+SOC single point with band energies (10 atoms, 4×4×4 k-mesh, bands at 64 k-points): 12 s on 16 vCPUs (AMD EPYC).", "BoltzTraP2, band interpolation and Boltzmann transport (10 atoms, 12 bands, 66 irreducible k-points): 6 s on 4 vCPUs (Intel Xeon).", "BoltzTraP2, band interpolation and search for valleys (10 atoms, 12 bands, 66 irreducible k-points): 3 s on 4 vCPUs (Intel Xeon).", "Together these used 5.5 vCPU-minutes."]}}